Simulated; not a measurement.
{"formula": "TiRh2Au", "space_group": "P4/mmm", "property": "relaxed structure and formation energy", "method": {"name": "r²SCAN", "program": "our DFT code", "known_error": "On alloys and other crystals with few anions or none in our tests, it missed measured formation enthalpies by 0.05 eV per atom and volumes by 1.5% on average. Its competing phases and elements may have used any of our builds. Put on one zero, their energies agreed within 0.13 meV per atom in nine of ten, but about one magnetic run in fifty ended in another state."}, "notes": ["A learned potential took the relaxation's first steps, and DFT finished it. No distortion of lower symmetry was looked for, except any that an order of spins or orbitals brings, so the crystal may be unstable against one.", "The values with spin–orbit coupling rest on a further run, with no atom moved and the spins started along c. All the others leave it out. In our tests on six compounds, our DFT code and VASP differed by 0.01 eV per atom on average in the coupling's effect on the formation energy.", "The hull is built from a list of measured and predicted phases of these elements, in the same method. Most of those were relaxed by a learned potential and then loosely by DFT, which in a few left the potential's cell as it was.", "In our tests the cohesive energies of 22 transition metals missed by 0.4 eV per atom on average, and a compound carries its elements' errors in proportion.", "The states at the Fermi level are averaged over about 0.1 eV.", "The formation energy is relative to ω-Ti (lower in r²SCAN than its usual form), fcc Rh and fcc Au.", "Our list of phases has no other structure of this formula, so none was compared."], "caution": "Some of these results are doubtful; see the notes after them.", "values": {"formation_energy_eV_per_atom": -0.575, "energy_above_hull_meV_per_atom": 18, "cohesive_energy_eV_per_atom": 5.32, "band_gap_eV": 0.0, "states_at_fermi_level_per_eV_per_atom": 0.64, "unenhanced_sommerfeld_coefficient_mJ_per_K2_per_mol_of_atoms": 1.5, "density_g_per_cm3": 12.67, "volume_Å3_per_atom": 14.76, "magnetic_order": "ferromagnetic", "kind_of_order_is_decided_in_this_method": false, "net_moment_μB_per_formula_unit": 0.46, "formation_energy_with_spin_orbit_eV_per_atom": -0.597, "band_gap_with_spin_orbit_eV": 0.0, "states_at_fermi_level_with_spin_orbit_per_eV_per_atom": 0.7, "dimensions_of_bonding": 3, "is_polar": false, "nearest_neighbours_Å": {"Rh–Au": 2.73, "Ti–Rh": 2.73}, "neighbours": {"Ti": "8 Rh at 2.73 Å and 4 Au at 2.81 Å [cuboctahedron]", "Rh": "4 Ti at 2.73 Å, 4 Au at 2.73 Å and 4 Rh at 2.81 Å [cuboctahedron]", "Au": "8 Rh at 2.73 Å and 4 Ti at 2.81 Å [cuboctahedron]"}, "shortest_distances_of_other_pairs_Å": {"Ti–Ti": 3.75, "Au–Au": 3.75}, "lowest_mixture_of_other_formulas": [{"formula": "Ti2Rh5Au", "space_group": "Pbam", "share_of_atoms": 0.667, "formation_energy_eV_per_atom": -0.638, "structure_is_by_analogy": true}, {"formula": "TiRhAu2", "space_group": "P4/nmm", "share_of_atoms": 0.333, "formation_energy_eV_per_atom": -0.501, "structure_is_from": "Alexandria"}], "energy_above_that_mixture_meV_per_atom": 18}, "structure": {"cell": {"a": 3.969, "c": 3.75}, "sites": [["Ti", "1a", 0, 0, 0], ["Rh", "2e", 0, 0.5, 0.5], ["Au", "1c", 0.5, 0.5, 0]], "relaxed_in": "r²SCAN", "before_relaxation": {"source": "a calculated one from the Alexandria database", "space_group": "P4/mmm", "cell": {"a": 4, "c": 3.786}, "sites": [["Ti", "1a", 0, 0, 0], ["Rh", "2e", 0, 0.5, 0.5], ["Au", "1c", 0.5, 0.5, 0]]}}, "notes_on_the_results": {"notes": ["The magnetic order is undecided, since the lowest states are too close to rank with confidence. DFT often gives a metal weak moments that the real one lacks, so this one's may not be real."]}, "run_times": {"relaxation_and_ground_state": ["The learned potential PET-MAD, first guess at the structure, which DFT may not use (4 atoms): 13 s on 4 vCPUs (AMD EPYC).", "Our DFT code, r²SCAN single point, 9 runs: from 6 s (4 atoms, 588 k-points, light settings) to 65 s (8 atoms, 300 k-points, spin-polarised, light settings) on 4 vCPUs, summing to 2.6 min.", "Our DFT code, r²SCAN relaxation (4 atoms, 640 k-points, spin-polarised, 5 steps): 16 s on 4 vCPUs (AMD EPYC).", "Our DFT code, r²SCAN relaxation, 2 runs (4 atoms, 3,528 k-points): 10 s (6 steps) and 13 s (spin-polarised, 4 steps) on 16 vCPUs (AMD EPYC).", "Our DFT code, r²SCAN single point with band energies (4 atoms, 3,528 k-points, bands at 333 k-points, spin-polarised): 10 s on 16 vCPUs (AMD EPYC).", "Our DFT code, r²SCAN single point with density of states (4 atoms, 2,304 k-points, spin-polarised): 21 s on 4 vCPUs (AMD EPYC).", "Our DFT code, r²SCAN+SOC single point with density of states (4 atoms, 2,304 k-points): 25 s on 16 vCPUs (AMD EPYC).", "Together these used 29 vCPU-minutes."]}}